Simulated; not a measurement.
{"formula": "Ca4Sb6O19", "space_group": "I23", "property": "band gap under pressure", "method": {"name": "r²SCAN, from cells of slightly less and more volume with the shape and atoms relaxed, at 0 K", "program": "dft", "known_error": "In our tests of r²SCAN on nine mostly stiff crystals without moments, the gap's dE/d ln V was on average 1.0 eV from the measured one and its dE/dP 7 meV per GPa, though a soft crystal's error per GPa can be many times that."}, "notes": ["The slopes leave out spin–orbit coupling, which can change them.", "The remaining notes are on the crystal's structure and ground state.", "The gap in r²SCAN is typically 20 to 30% too narrow, by our tests."], "values": {"gap_slope_with_pressure_meV_per_GPa": 56.8, "gap_slope_with_log_volume_eV": -6.29, "least_direct_gap_slope_with_log_volume_eV": -6.29, "hydrostatic_bulk_modulus_GPa": 111}, "structure": {"cell": {"a": 9.244}, "sites": [["Ca", "8c", 0.1408, 0.1408, 0.1408], ["Sb", "12e", 0.1647, 0.5, 0], ["O", "2a", 0, 0, 0], ["O", "12d", 0.3581, 0, 0], ["O", "24f", 0.0114, 0.2863, 0.3273]], "relaxed_in": "r²SCAN", "starting_structure": "a calculated one from the Alexandria database"}, "ground_state": {"method": "r²SCAN", "program": "dft", "energy_above_hull_meV_per_atom": 73, "band_gap_eV": 3.12, "band_gap_with_spin_orbit_eV": 3.13, "magnetic_order": "none"}, "notes_on_the_results": {"notes": ["With 2% less and more volume (steps of 0.02 in ln V), and the shape and atoms relaxed, the pressure changes by +2.29 and −2.14 GPa, which is a bulk modulus of 111 GPa.", "The r²SCAN gap changes by +124 meV when squeezed and by −127 meV when stretched, so dE/d ln V is −6.29 eV and dE/dP is 56.8 meV per GPa.", "The gap stays direct, so the least direct gap has nearly the same slope."]}, "run_times": {"this_property": ["r²SCAN relaxation in a fixed cell, 3 runs (29 atoms, 5×5×5 k-mesh): from 9 s (2 steps) to 38 s (6 steps) on 16 vCPUs, summing to 76 s.", "r²SCAN single point with band energies, 3 runs (29 atoms, 3×3×3 k-mesh, bands at 8 k-points): 26 to 28 s each on 4 vCPUs (Intel Xeon), summing to 81 s.", "Together these used 26 vCPU-minutes."]}}